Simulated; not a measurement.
{"formula": "Mn3Fe3Si2", "space_group": "R3m", "property": "shifts of the vibrations at Γ with pressure", "method": {"name": "harmonic modes at Γ, from force constants by displacements in r²SCAN, in cells with 2% less and more volume, with the shape and atoms relaxed, in the same magnetic order", "program": "The DFT code, with our own scripts for the modes and their slopes", "known_error": "In our only test on a metal, Sb, the slope was nearly twice the measured one, while in 14 insulators without moments, half of 62 measured slopes, all under 10 cm⁻¹ per GPa, were met within 0.4."}, "notes": ["A Grüneisen parameter is −d ln ν/d ln V, and a slope is that times the frequency over the bulk modulus, both at zero pressure and 0 K.", "In our tests, two codes' Grüneisen parameters differed by up to 0.15 for lines above 170 cm⁻¹, and mostly by up to 0.4 for those from 90 to 150, and none under 90 was compared. For a line near 90 cm⁻¹ that pressure softens fast, they were −5.9 and −4.4.", "In our tests on 20 non-magnetic metals in r²SCAN, 1.5 times the k-points along each axis changed the highest line's Grüneisen parameter by 3% or less in 18, and by 10 and 14% in the other two.", "The k-points can move a metal's low modes far: in our tests a denser mesh raised one by half in one metal, and made a large imaginary one real in another.", "The remaining notes are on the crystal's structure and ground state.", "r²SCAN puts the magnetic metals Cr, Fe and Co too low in energy beside many of their compounds, so one that has been made can seem unstable, most of all where that element is among its competing phases.", "r²SCAN can give a metal moments that are too large, or that the real one lacks, and can choose the wrong order.", "r²SCAN's large moments on Mn made several metals' volumes over 5% too large in our tests."], "caution": "Some of these results are doubtful; see the notes after them.", "structure": {"cell": {"a": 4.06, "c": 20.027}, "sites": [["Mn", "3a", 0, 0, 0], ["Mn", "3a", 0, 0, 0.2507], ["Mn", "3a", 0, 0, 0.5034], ["Fe", "3a", 0, 0, 0.1233], ["Fe", "3a", 0, 0, 0.6299], ["Fe", "3a", 0, 0, 0.7539], ["Si", "3a", 0, 0, 0.3774], ["Si", "3a", 0, 0, 0.8768]], "relaxed_in": "r²SCAN", "starting_structure": "a calculated one from the Materials Project"}, "values": {"highest_mode_slope_cm-1_per_GPa": 3.5, "highest_mode_gruneisen_parameter": 1.36, "least_gruneisen_parameter_of_modes_from_50_cm-1": 1.02, "modes": [{"frequency_cm-1": 132, "symmetry": "E", "allowed_in": "Raman and infrared", "gruneisen_parameter": 1.8, "slope_cm-1_per_GPa": 1.7, "kinetic_energy_and_motion": "Fe 58%, Mn 41%"}, {"frequency_cm-1": 152, "symmetry": "E", "allowed_in": "Raman and infrared", "gruneisen_parameter": 1.2, "slope_cm-1_per_GPa": 1.3, "kinetic_energy_and_motion": "Mn 48%, Fe 26%, Si 26%"}, {"frequency_cm-1": 204, "symmetry": "A1", "allowed_in": "Raman and infrared", "gruneisen_parameter": 1.38, "slope_cm-1_per_GPa": 2.0, "kinetic_energy_and_motion": "Mn 43%, Fe 35%, Si 22%"}, {"frequency_cm-1": 227, "symmetry": "A1", "allowed_in": "Raman and infrared", "gruneisen_parameter": 1.02, "slope_cm-1_per_GPa": 1.7, "kinetic_energy_and_motion": "Fe 79%, Mn 20%"}, {"frequency_cm-1": 235, "symmetry": "E", "allowed_in": "Raman and infrared", "gruneisen_parameter": 1.71, "slope_cm-1_per_GPa": 2.9, "kinetic_energy_and_motion": "Mn 70%, Fe 30%"}, {"frequency_cm-1": 239, "symmetry": "A1", "allowed_in": "Raman and infrared", "gruneisen_parameter": 1.7, "slope_cm-1_per_GPa": 2.9, "kinetic_energy_and_motion": "Fe 47%, Mn 39%; stretches Fe–Si"}, {"frequency_cm-1": 243, "symmetry": "A1", "allowed_in": "Raman and infrared", "gruneisen_parameter": 1.58, "slope_cm-1_per_GPa": 2.8, "kinetic_energy_and_motion": "Mn 74%, Fe 19%"}, {"frequency_cm-1": 251, "symmetry": "E", "allowed_in": "Raman and infrared", "gruneisen_parameter": 1.79, "slope_cm-1_per_GPa": 3.3, "kinetic_energy_and_motion": "Fe 60%, Si 30%; stretches Fe–Si"}, {"frequency_cm-1": 258, "symmetry": "A1", "allowed_in": "Raman and infrared", "gruneisen_parameter": 1.73, "slope_cm-1_per_GPa": 3.2, "kinetic_energy_and_motion": "Fe 59%, Mn 28%; stretches Fe–Si"}, {"frequency_cm-1": 288, "symmetry": "E", "allowed_in": "Raman and infrared", "gruneisen_parameter": 1.56, "slope_cm-1_per_GPa": 3.2, "kinetic_energy_and_motion": "Fe 62%, Mn 34%"}, {"frequency_cm-1": 305, "symmetry": "A1", "allowed_in": "Raman and infrared", "gruneisen_parameter": 1.54, "slope_cm-1_per_GPa": 3.4, "kinetic_energy_and_motion": "Si 72%, Mn 27%; stretches Mn–Si and Fe–Si"}, {"frequency_cm-1": 333, "symmetry": "E", "allowed_in": "Raman and infrared", "gruneisen_parameter": 1.56, "slope_cm-1_per_GPa": 3.8, "kinetic_energy_and_motion": "Si 60%, Mn 25%, Fe 15%; stretches Fe–Si and Mn–Si"}, {"frequency_cm-1": 346, "symmetry": "A1", "allowed_in": "Raman and infrared", "gruneisen_parameter": 1.56, "slope_cm-1_per_GPa": 3.9, "kinetic_energy_and_motion": "Si 58%, Mn 26%, Fe 16%; stretches Mn–Si and Fe–Si"}, {"frequency_cm-1": 356, "symmetry": "E", "allowed_in": "Raman and infrared", "gruneisen_parameter": 1.36, "slope_cm-1_per_GPa": 3.5, "kinetic_energy_and_motion": "Si 65%, Mn 30%; stretches Mn–Si"}], "bulk_modulus_GPa": 138, "percent_change_of_axes_for_1_percent_of_volume": {"a": 0.32, "c": 0.36}}, "ground_state": {"method": "r²SCAN", "program": "dft", "energy_above_hull_meV_per_atom": 73, "magnetic_order": "antiferromagnetic", "kind_of_order_is_decided_in_this_method": false}, "notes_on_the_results": {"notes": ["If it's really a metal, free electrons largely hide the infrared lines.", "A separate calculation of its harmonic spectrum, by frozen waves, found no imaginary mode at its own wavevectors.", "The remaining notes are on the crystal's structure and ground state.", "The magnetic order is undecided, since the lowest states are too close to rank with confidence."]}, "run_times": {"this_property": ["r²SCAN relaxation in a fixed cell, 5 runs (16 atoms, 432 k-points, spin-polarised): from 24 s (3 steps) to 38 s (4 steps) on 16 vCPUs (AMD EPYC), summing to 2.4 min.", "r²SCAN finite-difference Γ-point phonons with their ground state, 3 runs (16 atoms, 432 k-points, spin-polarised): 34 to 50 min each on 16 vCPUs (Intel Xeon), summing to 2.1 h.", "Together these used 35 vCPU-hours."]}}